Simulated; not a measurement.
{"formula": "RhTiRuSe4", "space_group": "Cm", "property": "plasma frequency and Fermi velocity", "method": {"name": "r²SCAN", "program": "The DFT code and BoltzTraP2 26.3.1", "known_error": "In our tests on 28 metals, its plasma frequencies missed the measured ones by 13% in the median and were mostly too high, most of all in the magnets Fe and FeSn, at 1.7 and 2.6 times the measured."}, "notes": ["BoltzTraP2 interpolated the bands from 434 irreducible k-points. The sums over the Fermi surface are at 300 K, without spin–orbit coupling. The plasma frequency is Drude's, unscreened. All electrons are taken to have one mean free path λ, which isn't calculated. Correlations that make electrons heavier are left out.", "These are the figures of the magnetic order that is given, and can change much with that order."], "caution": "The crystal's structure or ground state is in some doubt; see the notes after the results.", "values": {"plasma_frequency_eV": 2.0, "rms_fermi_velocity_1e5_m_per_s": 2.29, "resistivity_times_mean_free_path_1e-16_ohm_m2": 30.4, "lowest_plasma_frequency_eV": 1.95, "highest_plasma_frequency_eV": 2.04, "resistivity_times_mean_free_path_along_best_axis_1e-16_ohm_m2": 27.3, "resistivity_times_mean_free_path_along_worst_axis_1e-16_ohm_m2": 33.2, "spin_polarisation_of_current_percent": -2}, "structure": {"cell": {"a": 12.771, "b": 3.643, "c": 6.2, "beta": 116.24}, "sites": [["Rh", "2a", 0, 0, 0], ["Ti", "2a", 0.4778, 0, 0.3819], ["Ru", "2a", 0.7207, 0, 0.6901], ["Se", "2a", 0.0993, 0, 0.7175], ["Se", "2a", 0.3708, 0, 0.6807], ["Se", "2a", 0.6302, 0, 0.2445], ["Se", "2a", 0.8431, 0, 0.1349]], "relaxed_in": "r²SCAN", "starting_structure": "a calculated one from the Open Quantum Materials Database"}, "ground_state": {"method": "r²SCAN", "program": "dft", "energy_above_hull_meV_per_atom": 61, "magnetic_order": "ferromagnetic", "kind_of_order_is_decided_in_this_method": false}, "notes_on_the_results": {"notes": ["The plasma frequency is 2.04 eV at 16° from a, 2.02 along b and 1.95 at 16° from the normal to the ab plane, with a root mean square of 2.00.", "The resistivity times λ is 27.3 × 10⁻¹⁶ Ω m² at 21° from [10−1], 31.4 along b and 33.2 at 20° from [101], with a harmonic mean of 30.4.", "The mean plasma frequency is 1.41 eV for the majority spin and 1.43 eV for the minority spin, which add in squares. In these sums the two spins have 0.29 and 0.26 states per eV and atom, with root-mean-square velocities of 2.20 and 2.38 × 10⁵ m/s. With one relaxation time, the current's spin polarisation is 2%, in favour of the minority spin.", "The remaining notes are on the crystal's structure and ground state.", "The magnetic order is undecided, since the lowest states are too close to rank with confidence. DFT often gives a metal weak moments that the real one lacks, so this one's may not be real."]}, "run_times": {"this_property": ["r²SCAN single point with band energies, 3 runs (7 atoms, 768 k-points, spin-polarised): from 35 s (bands at 320 k-points) to 52 s (bands at 434 k-points) on 16 vCPUs (AMD EPYC), summing to 2.1 min.", "BoltzTraP2, band interpolation and Boltzmann transport, 2 runs (7 atoms, 7 bands): 3 s (152 irreducible k-points) and 3 s (434 irreducible k-points) on 4 vCPUs (Intel Xeon).", "Together these used 34 vCPU-minutes."]}}